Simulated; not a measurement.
{"formula": "Ca3SiO", "space_group": "Pnma", "property": "lattice thermal conductivity", "of": {"temperature_K": 600}, "method": {"name": "the phonons' Boltzmann equation with three-phonon, four-phonon and isotope scattering, and wave-like tunnelling between branches, on forces from r²SCAN", "program": "The DFT code, phono3py 4.13 and FourPhonon 1.3, with our own scripts for the force constants", "known_error": "In our test of r²SCAN near 300 K on 7 crystals with such strongly damped phonons, it was typically a factor of 1.4 from the measured value, and mostly too low."}, "notes": ["The conductivity is a mean over directions, for the perfect lattice as it is at 0 K, whether or not that survives to this temperature.", "The force constants were fitted to the forces in 70 randomly displaced supercells, with Born charges found by perturbation theory with r²SCAN.", "The strongest bonds set the cubic forces' share, which says little of a loosely held atom.", "The carriers' medians are weighted by the heat that each mode carries, and that of the free path needn't be the product of the other two. These medians follow whichever modes still carry the heat, so more scattering can raise them.", "Branches are counted from the lowest at each wavevector.", "The phonons' mesh has 405 wavevectors, and a listed mode's share of the heat is that of all its equivalent wavevectors together. The modes nearest Γ also stand for the longer waves that the mesh misses, so their shares, and those of the lowest frequencies, depend on the mesh. The four-phonon rates are sampled at random, so the lifetime and share of a mode that is scattered mostly that way can be far off.", "Tunnelling between branches is in the conductivity, and is left out of the shares of the heat and of the medians. Tunnelling isn't calculated again for any figure in grains, with one isotope or without four-phonon scattering.", "The grains' walls are taken to scatter every phonon.", "Wavevectors q are in the reciprocal axes of the conventional cell."], "caution": "Some of these results are doubtful; see the notes after them.", "structure": {"cell": {"a": 6.638, "b": 9.396, "c": 6.656}, "sites": [["Ca", "4c", -0.0016, 0.25, 0.035], ["Ca", "8d", 0.2366, 0.5177, 0.2634], ["Si", "4c", 0.0055, 0.25, 0.5009], ["O", "4a", 0, 0, 0]], "relaxed_in": "r²SCAN", "starting_structure": "a measured one from the Crystallography Open Database"}, "values": {"conductivity_W_per_m_K": 1.8, "conductivity_by_axis_W_per_m_K": {"a": 1.8, "b": 1.8, "c": 1.9}, "isotopically_pure_conductivity_W_per_m_K": 1.9, "conductivity_in_100_nm_grains_W_per_m_K": 1.8, "lattice_thermal_diffusivity_mm2_per_s": 0.95, "isochoric_heat_capacity_MJ_per_m3_K": 1.94, "heat_carriers": {"median_free_path_nm": 2.0, "median_speed_km_per_s": 2.8, "median_lifetime_ps": 0.74, "percent_of_heat_capacity_that_carries_half_the_heat": 7.6}, "frequency_below_which_heat_is_carried_cm-1": {"50%": 101, "90%": 295}, "percent_of_heat_by_frequency_cm-1": {"0 to 50": 13, "50 to 100": 37, "100 to 150": 19, "150 to 200": 13, "200 to 250": 6, "250 to 300": 2, "300 to 350": 4, "350 to 400": 4, "over 400": 1}, "percent_of_heat_by_branch": {"1": 4, "2": 11, "3": 9, "4": 6, "5": 5, "6": 6, "7 to 60": 59}, "modes_that_carry_the_most_heat": [{"branch": 2, "at": "q = (0, 0, 1/9)", "equivalent_wavevectors": 2, "frequency_cm-1": 25, "speed_km_per_s": 4.3, "lifetime_ps": 18, "percent_of_heat": 2.1}, {"branch": 3, "at": "q = (0, 1/5, 0)", "equivalent_wavevectors": 2, "frequency_cm-1": 31, "speed_km_per_s": 4.2, "lifetime_ps": 12, "percent_of_heat": 1.8}, {"branch": 6, "at": "q = (0, 1/5, 0)", "equivalent_wavevectors": 2, "frequency_cm-1": 51, "speed_km_per_s": 6.7, "lifetime_ps": 3.9, "percent_of_heat": 1.5}, {"branch": 2, "at": "q = (1/9, 0, 1/9)", "equivalent_wavevectors": 4, "frequency_cm-1": 34, "speed_km_per_s": 4.1, "lifetime_ps": 7.7, "percent_of_heat": 1.4}, {"branch": 7, "at": "q = (1/9, 1/5, 1/9)", "equivalent_wavevectors": 8, "frequency_cm-1": 75, "speed_km_per_s": 6.1, "lifetime_ps": 1.7, "percent_of_heat": 1.4}, {"branch": 2, "at": "q = (1/9, 0, 0)", "equivalent_wavevectors": 2, "frequency_cm-1": 24, "speed_km_per_s": 4.2, "lifetime_ps": 8.1, "percent_of_heat": 0.9}, {"branch": 6, "at": "q = (1/9, 0, 1/9)", "equivalent_wavevectors": 4, "frequency_cm-1": 56, "speed_km_per_s": 6.0, "lifetime_ps": 1.9, "percent_of_heat": 0.8}, {"branch": 3, "at": "q = (1/9, 0, 1/9)", "equivalent_wavevectors": 4, "frequency_cm-1": 34, "speed_km_per_s": 4.1, "lifetime_ps": 3.5, "percent_of_heat": 0.6}], "heat_capacity_weighted_anharmonic_linewidth_percent_of_frequency": 5.9, "cubic_forces_at_classical_thermal_displacements_percent_of_harmonic": 20, "four_phonon_percent_of_heat_carrying_phonons_scattering": 25, "tunnelling_percent_of_conductivity": 29}, "ground_state": {"method": "r²SCAN", "program": "dft", "energy_above_hull_meV_per_atom": 0, "magnetic_order": "none"}, "notes_on_the_results": {"notes": ["The conductivity would be 29% higher without four-phonon scattering, and 1% lower in the relaxation-time approximation.", "Our own correction for the longest sound waves, which phono3py's mesh samples poorly, gives 4% of the conductivity.", "At 600 K its phonons are strongly damped. Heat then also shifts their frequencies, which is left out, and can change the value by a third or more.", "A separate calculation of its harmonic spectrum, by frozen waves, found no imaginary mode at its own wavevectors.", "The remaining notes are on the crystal's structure and ground state.", "In r²SCAN, a gap as narrow as this crystal's is often half the real one, or less."]}, "run_times": {"this_property": ["Drawing of randomly displaced supercells: 2 s on 4 vCPUs (AMD EPYC).", "r²SCAN single point, 74 runs: from 19 s (60 atoms, 18 k-points) to 1.9 min (100 atoms, 24 k-points) on 16 vCPUs (AMD EPYC), summing to 69 min.", "r²SCAN DFPT permittivity and Born charges with their ground state (20 atoms, 96 k-points, 968-point k-mesh for the density and further k-points of its own for the field's response): 5.1 min on 16 vCPUs (AMD EPYC).", "phono3py and FourPhonon, phonon Boltzmann transport with three-phonon scattering and randomly sampled four-phonon processes, after a fit of force constants to given forces (20 atoms, 405 three-phonon q-points): 4.2 min on 16 vCPUs (Intel Xeon).", "Together these used 21 vCPU-hours."]}}